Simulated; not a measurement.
{"formula": "Fe3(SO4)2(OH)5·2H2O", "space_group": "P1", "property": "effective masses", "method": {"name": "r²SCAN+U+rVV10 without spin–orbit coupling or phonons, as the bare bands' conductivity masses, averaged over each edge's carriers at 300 K", "program": "The DFT code and BoltzTraP2 26.3.1"}, "notes": ["A carrier's mass is the harmonic mean over directions.", "The distance to the next band is the least at one k-point, among the states within 0.1 eV of the edge.", "The moments are held in their order, which a real crystal may have lost at 300 K. Another order, even of nearly the same energy, can halve or double a heavy mass.", "Values are capped at 50 mₑ. A heavier mass is only rough, and the interpolation's noise can make it far too light.", "These masses can depend strongly on the U, and with the same U two codes differed by a quarter in one of our tests. Real carriers in such a crystal may hop as small polarons, which are left out.", "The remaining notes are on the crystal's structure and ground state.", "In our tests on oxides, the gap in r²SCAN with a U missed measured ones by 0.5 eV on average, and was about as often too wide as too narrow.", "r²SCAN+U+rVV10 can choose the wrong magnetic order, or give one to a crystal that really has none."], "caution": "Some of these results are doubtful; see the notes after them.", "structure": {"cell": {"a": 6.964, "b": 7.007, "c": 7.072, "alpha": 64.18, "beta": 63.08, "gamma": 62.95}, "sites": [["Fe", "1a", 0, 0, 0], ["Fe", "1a", 0.0041, 0.5253, 0.4784], ["Fe", "1a", 0.4943, 0.0137, 0.4959], ["H", "1a", 0.1299, 0.9594, 0.4499], ["H", "1a", 0.2932, 0.6988, 0.1731], ["H", "1a", 0.3017, 0.3109, 0.216], ["H", "1a", 0.3089, 0.7356, 0.7949], ["H", "1a", 0.6833, 0.2991, 0.1835], ["H", "1a", 0.7037, 0.3233, 0.7927], ["H", "1a", 0.7687, 0.7843, 0.7002], ["H", "1a", 0.901, 0.0921, 0.3944], ["H", "1a", 0.9079, 0.1582, 0.6356], ["S", "1a", 0.2985, 0.3269, 0.8059], ["S", "1a", 0.6772, 0.7002, 0.191], ["O", "1a", 0.1264, 0.7466, 0.2198], ["O", "1a", 0.1565, 0.1916, 0.9928], ["O", "1a", 0.157, 0.5156, 0.6701], ["O", "1a", 0.2564, 0.8988, 0.7557], ["O", "1a", 0.2647, 0.2807, 0.3747], ["O", "1a", 0.3867, 0.415, 0.8931], ["O", "1a", 0.4826, 0.8435, 0.3303], ["O", "1a", 0.4935, 0.1856, 0.6672], ["O", "1a", 0.5901, 0.6075, 0.1092], ["O", "1a", 0.7313, 0.7463, 0.607], ["O", "1a", 0.7369, 0.1354, 0.2299], ["O", "1a", 0.8152, 0.8388, 0.002], ["O", "1a", 0.821, 0.5154, 0.3263], ["O", "1a", 0.8702, 0.2592, 0.7382], ["O", "1a", 0.9675, 0.0236, 0.514]], "relaxed_in": "r²SCAN+U+rVV10 (U = 2.5 eV on Fe)", "starting_structure": "a calculated one from the Materials Cloud three-dimensional crystals database, as copied in the data set Massive Atomic Diversity"}, "values": {"electron_mass_mₑ": "over 50", "electron_masses_by_direction_mₑ": {"at 20° from [01−1]": "over 50", "at 14° from [1−1−1]": "over 50", "at 12° from [101]": "over 50"}, "electron_mass_within_layers_mₑ": "over 50", "electron_density_of_states_mass_mₑ": 20, "effective_density_of_conduction_states_at_300_K_per_cm3": 2.3e+21, "distance_to_the_next_conduction_band_of_its_spin_eV": 0.08, "hole_mass_mₑ": 6.3, "hole_masses_by_direction_mₑ": {"at 21° from [10−1]": 3.2, "at 20° from the normal to the ac plane": 8.4, "at 9° from [101]": 20}, "hole_mass_within_layers_mₑ": 4.8, "hole_density_of_states_mass_mₑ": 5.1, "effective_density_of_valence_states_at_300_K_per_cm3": 2.9e+20, "distance_to_the_next_valence_band_of_its_spin_eV": 0.06}, "ground_state": {"method": "r²SCAN+U+rVV10", "program": "dft", "energy_above_hull_meV_per_atom": 0, "magnetic_order": "antiferromagnetic"}, "notes_on_the_results": {"notes": ["Electrons: 88 mₑ at 20° from [01−1], 160 at 14° from [1−1−1] and 500 at 12° from [101], with a harmonic mean of 150. Within the layers the mass runs from 90 mₑ at 21° from [01−1] to 190 at 10° from [1−10], with a harmonic mean of 120. Their density-of-states mass, with all bands and valleys, is 20.1 mₑ. At the edge's own wavevector, the next band of its spin lies 0.14 eV higher. Among the states within 0.1 eV of the edge, that vertical distance falls to about 0.08 eV.", "The magnetic cell is twice as large as the crystal's primitive cell. That folds the bands, so the next band can be the same one, brought from another wavevector.", "The remaining notes are on the crystal's structure and ground state.", "The crystal's relaxation began in space group R3m with 29 atoms in the primitive cell, and didn't keep that symmetry.", "In rougher runs, whose k-points may differ, another magnetic order has nearly the lowest one's energy, and a gap in r²SCAN+U+rVV10 that is about 0.3 eV narrower."], "on_the_method": {"known_error": "We have no test on magnets or on bands as narrow as its electrons' and holes', whose masses depend strongly on the functional and the U, and whose real carriers often hop as small polarons."}}, "run_times": {"this_property": ["r²SCAN+U+rVV10 single point with band energies, 6 runs (58 atoms, 90 k-points, spin-polarised): from 4.0 min (bands at 56 k-points) to 6.2 min (bands at 301 k-points) on 16 vCPUs (AMD EPYC), summing to 30 min.", "BoltzTraP2, band interpolation and Boltzmann transport (58 atoms, 26 bands, 317 irreducible k-points): 7 s on 4 vCPUs (Intel Xeon).", "Together these used 8.0 vCPU-hours."]}}